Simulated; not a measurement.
{"formula": "ScHf3Ir12", "space_group": "P4/mmm", "property": "relaxed structure and formation energy", "method": {"name": "r²SCAN", "program": "dft", "known_error": "On alloys and other crystals with few anions or none in our tests, it missed measured formation enthalpies by 0.05 eV per atom and volumes by 1.5% on average. Its competing phases and elements may have used any of our builds. Put on one zero, their energies agreed within 0.13 meV per atom in nine of ten, but about one magnetic run in fifty ended in another state."}, "notes": ["A learned potential took the relaxation's first steps, and DFT finished it. No distortion of lower symmetry was looked for, except any that an order of spins or orbitals brings, so the crystal may be unstable against one.", "The values with spin–orbit coupling rest on a further run, with no atom moved. All the others leave it out.", "The hull is built from a list of measured and predicted phases of these elements, in the same method. Most of those were relaxed by a learned potential and then loosely by DFT, which in a few left the potential's cell as it was.", "In our tests the cohesive energies of 22 transition metals missed by 0.4 eV per atom on average, and a compound carries its elements' errors in proportion.", "The states at the Fermi level are averaged over about 0.1 eV.", "A label such as Hf1 counts that element's sites, in the structure's order.", "The formation energy is relative to hcp Sc (ferromagnetic in r²SCAN, unlike the real metal; the moments lower that metal by about 40 meV per Sc atom), hcp Hf and fcc Ir.", "Our list of phases has no other structure of this formula, so none was compared."], "structure": {"cell": {"a": 3.938, "c": 15.735}, "sites": [["Sc", "1a", 0, 0, 0], ["Hf", "1b", 0, 0, 0.5], ["Hf", "2g", 0, 0, 0.2491], ["Ir", "1c", 0.5, 0.5, 0], ["Ir", "1d", 0.5, 0.5, 0.5], ["Ir", "2h", 0.5, 0.5, 0.2495], ["Ir", "4i", 0, 0.5, 0.1246], ["Ir", "4i", 0, 0.5, 0.3747]], "relaxed_in": "r²SCAN", "before_relaxation": {"source": "a guess, made by putting other elements into another crystal's structure, and relaxing or resizing it with learned potentials", "space_group": "P4/mmm", "cell": {"a": 3.942, "c": 15.751}, "sites": [["Sc", "1a", 0, 0, 0], ["Hf", "1b", 0, 0, 0.5], ["Hf", "2g", 0, 0, 0.2485], ["Ir", "1c", 0.5, 0.5, 0], ["Ir", "1d", 0.5, 0.5, 0.5], ["Ir", "2h", 0.5, 0.5, 0.2498], ["Ir", "4i", 0, 0.5, 0.1245], ["Ir", "4i", 0, 0.5, 0.3746]]}}, "values": {"formation_energy_eV_per_atom": -0.796, "energy_above_hull_meV_per_atom": 6, "cohesive_energy_eV_per_atom": 7.58, "band_gap_eV": 0.0, "states_at_fermi_level_per_eV_per_atom": 0.84, "unenhanced_sommerfeld_coefficient_mJ_per_K2_per_mol_of_atoms": 1.99, "density_g_per_cm3": 19.65, "volume_Å3_per_atom": 15.25, "magnetic_order": "none", "formation_energy_with_spin_orbit_eV_per_atom": -0.792, "band_gap_with_spin_orbit_eV": 0.0, "states_at_fermi_level_with_spin_orbit_per_eV_per_atom": 0.82, "dimensions_of_bonding": 3, "is_polar": false, "nearest_neighbours_Å": {"Hf–Ir": 2.78, "Ir–Ir": 2.78, "Sc–Ir": 2.78}, "neighbours": {"Sc": "12 Ir at 2.78 Å [cuboctahedron]", "Hf1 and Hf2": "12 Ir at 2.78 to 2.79 Å [cuboctahedron]", "Ir1": "8 Ir at 2.78 Å and 4 Sc at 2.78 Å [cuboctahedron]", "Ir2, Ir3 and Ir5": "4 Hf at 2.78 to 2.79 Å and 8 Ir at 2.78 to 2.79 Å [cuboctahedron]", "Ir4": "2 Hf at 2.78 Å, 2 Sc at 2.78 Å and 8 Ir at 2.78 Å [cuboctahedron]"}, "shortest_distances_of_other_pairs_Å": {"Sc–Hf": 3.92, "Sc–Sc": 3.94, "Hf–Hf": 3.94}, "lowest_mixture_of_other_formulas": [{"formula": "HfIr3", "space_group": "Pm-3m", "share_of_atoms": 0.75, "formation_energy_eV_per_atom": -0.848, "structure_is_from": "the Materials Project"}, {"formula": "ScIr2", "space_group": "P6_3/mmc", "share_of_atoms": 0.15, "formation_energy_eV_per_atom": -0.848, "structure_is_from": "OQMD"}, {"formula": "ScIr7", "space_group": "Fm-3m", "share_of_atoms": 0.1, "formation_energy_eV_per_atom": -0.389, "structure_is_from": "Alexandria"}], "energy_above_that_mixture_meV_per_atom": 6}, "notes_on_the_results": {"notes": ["The ScIr₂ in the mixture lies 37 meV per atom below a measured form, which is in space group Fd-3m (COD 2310175).", "The relaxed crystal is itself among the listed phases, one built by analogy with a form of ScHf₃Pt₁₂.", "No lower state came from starting with parallel or opposed spins."]}, "run_times": {"relaxation_and_ground_state": ["The learned potential PET-MAD, first guess at the structure, which DFT may not use (16 atoms): 10 s on 4 vCPUs (AMD EPYC).", "r²SCAN single point, 3 runs (16 atoms): from 27 s (196 k-points, light settings) to 38 s (243 k-points, light settings) on 4 vCPUs (Intel Xeon), summing to 99 s.", "r²SCAN single point, 9 runs: from 8 s (16 atoms, 243 k-points, spin-polarised, light settings) to 50 s (32 atoms, 98 k-points, spin-polarised, light settings) on 16 vCPUs, summing to 3.4 min.", "r²SCAN relaxation (16 atoms, 196 k-points, 4 steps): 11 s on 16 vCPUs (Intel Xeon).", "r²SCAN single point with band energies (16 atoms, 196 k-points, bands at 111 k-points): 14 s on 16 vCPUs (AMD EPYC).", "r²SCAN single point with density of states (16 atoms, 98 k-points, 784-point k-mesh for the density of states): 13 s on 16 vCPUs (AMD EPYC).", "r²SCAN+SOC single point with density of states (16 atoms, 98 k-points, 784-point k-mesh for the density of states): 49 s on 16 vCPUs (Intel Xeon).", "Together these used 85 vCPU-minutes."]}}